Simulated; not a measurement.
{"formula": "CaTaO2N", "space_group": "Pmc2_1", "property": "the band gap in LAK, TASK, mTASK or HLE17, semilocal stand-ins for a hybrid", "method": {"name": "a meta-GGA made for gaps, starting from the crystal as relaxed in r²SCAN", "program": "VASP 6.6.1", "settings": {"functional": "TASK"}, "run_in": "TASK", "in_general": "Each meta-GGA is self-consistent on the ground state's structure and magnetic order, without spin–orbit coupling. Against measured gaps, our mean signed errors for s–p semiconductors and for insulators over 4.5 eV were: TASK +0.1 and −0.5 eV, mTASK +0.4 and +0.5, LAK −0.2 and −2.4, HLE17 −0.3 and −1.7, and r²SCAN −0.6 and −2.5. All were low for oxides with empty d shells, and TASK averaged −0.7 in oxides and fluorides. VASP gives the levels, and our own scripts find the band edges. Any check in GPAW calls Libxc through a wrapper of our own for LAK and HLE17, and makes some of its PAW files afresh.", "caveats": ["The real crystal has O and N mixed. This is an ordered model of it."]}, "values": {"band_gap_in_TASK_in_eV": 2.39, "excess_of_the_least_direct_gap_over_the_band_gap_in_TASK_in_eV": 0.04}, "structure": {"cell": {"a": 7.788, "b": 5.559, "c": 5.667}, "sites": [["Ca", "2a", 0, 0.2352, 0], ["Ca", "2b", 0.5, 0.2565, 0.0825], ["Ta", "4c", 0.2543, 0.2645, 0.5469], ["O", "2a", 0, 0.329, 0.5475], ["O", "2b", 0.5, 0.1531, 0.5026], ["O", "4c", 0.2034, 0.0378, 0.2348], ["N", "4c", 0.2953, 0.4643, 0.8154]], "relaxed_in": "r²SCAN", "starting_structure": "a calculated one from the Materials Project"}, "notes_on_the_results": {"notes": ["Band gap in TASK, by VASP, on the structure that r²SCAN gave: 2.39 eV, indirect, from the zone-boundary point k = (0.5, 0, 0) to Γ. The least direct gap is 2.44 eV, at Γ. Here k is in the reciprocal axes of the conventional cell.", "Band gap in r²SCAN itself, by our DFT code in the ground state: 2.01 eV, indirect, from the zone-boundary point k = (0.5, 0, 0) to Γ."]}, "run_times": {"this_calculation": ["VASP, TASK ground state and band-edge search (20 atoms, 36 k-points): 7.2 min on 16 vCPUs (Intel Xeon)."]}}